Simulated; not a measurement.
{"formula": "Si2(CN2)N2", "space_group": "Aea2", "property": "point defect", "of": {"defect": "Al on Si's site"}, "method": {"name": "r²SCAN supercell at one k-point, searched from several starting structures in PBEsol, corrected for its size, and set against HSE06's band edges, with the energies of the states that are stable or nearly so from a larger supercell of 168 atoms", "program": "VASP 6.6.1, with our DFT code for the band edges and the permittivity, and pydefect 0.10.1 for the correction", "known_error": "Twenty-four acceptors' levels were 0.26 eV from measured ones on average, and mostly too deep, and localised holes were up to 0.8 eV too deep; formation energies were 0.5 eV off for Schottky and Frenkel pairs, nearly all in halides, and a like calculation of neutral oxygen vacancies was 0.8 eV off; those tests had no larger supercell, with which 21 acceptors' error fell from 0.22 to 0.16 eV."}, "notes": ["Charges from +1 to −1 were calculated, in a supercell of 84 atoms whose images lie 10.9 Å apart. There, at one mean-value k-point, away from Γ, VASP relaxed 16 defect structures with PBEsol, and then, with r²SCAN, the best at each charge that the defect held. A relaxation stops, often at its first step in the second functional, once it is predicted to gain under 4 meV more in the first or 8 meV in the second, and that gain is counted. One that runs out of steps may have up to 50 meV left. The size correction (after Kumagai and Oba) uses a static permittivity of 4.9 to 8.8 by axis.", "The remaining notes are on the crystal's structure and ground state.", "The gap in r²SCAN is typically 20 to 30% too narrow, by our tests."], "caution": "Some of these results are doubtful; see the notes after them.", "values": {"host_band_gap_eV": 5.77, "stable_charges": [0, -1], "further_charges_may_be_stable": true, "transition_levels": [{"charges": "0/-1", "above_valence_band_eV": 1.35, "below_conduction_band_eV": 4.42, "kind": "hole localised at the defect"}], "formation_energy_with_fermi_level_at_valence_band_top_eV": {"0": 1.4, "-1": 2.75}, "formation_energy_with_fermi_level_in_mid_gap_eV": -0.13, "growth_for_these_energies": {"chemical_potentials_from_elements_at_0_K_eV": {"Al": -3.26, "Si": -2.99}, "in_equilibrium_with": ["the phases into which the crystal would decompose, in its place", "elemental C", "solid Si₃N₄ from the Materials Project", "solid AlN from the Materials Project"]}, "unpaired_electrons": {"0": 1, "-1": 0}, "capture_of_a_carrier": {"charge_before": 0, "captures": "electron", "zero_phonon_line_eV": 4.42, "relaxation_energy_eV": 0.68, "mean_phonon_energy_meV": 92, "huang_rhys_factor": 7.4, "classical_barrier_to_nonradiative_capture_eV": 5.17, "emission_peak_if_radiative_eV": 3.74, "emission_width_at_300_K_eV": 0.61}}, "structure": {"cell": {"a": 5.469, "b": 13.925, "c": 4.85}, "sites": [["Si", "8b", 0.0971, 0.2023, 0], ["C", "4a", 0, 0, 0.0489], ["N", "8b", 0.0286, 0.0856, 0.0551], ["N", "8b", 0.1257, 0.2281, 0.6543]], "relaxed_in": "r²SCAN", "starting_structure": "a calculated one from the Materials Project"}, "ground_state": {"method": "r²SCAN", "program": "our DFT code", "energy_above_hull_meV_per_atom": 85, "magnetic_order": "none"}, "notes_on_the_results": {"notes": ["Aligned by the mean electrostatic potential, HSE06's valence-band top lies 0.60 eV below r²SCAN's, and its conduction-band bottom 0.24 eV above r²SCAN's, whose gap is 4.93 eV with the supercell's settings. Unless it is said below, a deep level stays put while those edges move, so its depth changes by that edge's shift.", "With r²SCAN, VASP also relaxed the states that are stable or nearly so in a larger supercell, of 168 atoms whose images lie 13.9 Å apart, and corrected them likewise. That changed their energies by +0.01 eV at 0 with the hole trapped and +0.05 eV at −1. The results include those changes, while the structures, the relaxation that follows a capture and any other state's energy are the first cell's. Counting from the valence-band top, the first cell alone gave (0/−1) at 1.31 eV.", "At the level (0/−1) the hole is localised on and around one N (one with 1 Al and 1 C neighbours). Its energy is taken from the orbital that it empties, in the distorted cell with that orbital filled, since r²SCAN would spread it out, and moves with the valence-band top from r²SCAN to HSE06. It isn't known whether the defect can turn positive, since no starting structure put a second hole into the first one's distortion.", "At a charge of −1, it has 4 N at 1.81 to 1.85 Å, where Si had 4 N at 1.69 to 1.73 Å. At a charge of 0 the defect has the localised hole. 42% of its orbital is on one N, with 41% on another N nearby. The first N's bond to C, of 1.20 Å, hardly changes, and its bond to Al, of 1.81 Å, lengthens by 0.07 Å. At another N, the angle between its two bonds opens from 156° to 166°.", "By these energies the crystal can't form from N₂ at 1000 K and 1 bar (−1.03 eV for N), so, of the growths that its competing phases allow, the one that needs the least of that gas is taken, whether or not it is the best. These energies put the crystal 82 meV per atom above its competing phases of other formulas, so it is taken as level with them, which narrows the chemical potentials' range or fixes them.", "At a charge of 0 the defect can capture an electron from the conduction-band bottom, which frees 4.42 eV. The atoms then move, by 1.5 amu^½ Å in mass-weighted distance, and give 0.68 eV to phonons, so the emission peaks at 3.74 eV. Of that relaxation, 0.25 eV is the correction for the cell's size, mostly for the ions' polarisation beyond it. The motion and its forces are only those within the cell. By the forces that set off that motion, the phonons' mean energy is 92 meV, and so the Huang–Rhys factor is 7.4. That makes the band 0.59 eV wide at half its height in the cold, and 0.61 eV at 300 K. The two states' parabolas cross 5.2 eV up, which is the classical barrier to capture without light. Any error in HSE06's gap passes into these energies. Stiff modes rule the phonons' mean energy, so the Huang–Rhys factor is a lower bound. The electron is taken from its band's edge, though by this method it first traps itself in this crystal, by 1.38 eV, which would lower the zero-phonon line by as much. In our tests in GaN, this method's emission peaks were 0.15 to 0.9 eV too low.", "By this method a hole also traps itself in the perfect crystal, by 0.30 eV, so no more than the rest of its depth binds it to the defect.", "With the Fermi level less than 3.02 eV below the conduction-band bottom its energy is below zero, so it would form until it had pushed the Fermi level back. No growth is in equilibrium with so unstable a crystal. Its own atoms' chemical potentials are on average 0.08 eV higher than those that are used, and one element's may be several times that, which would shift the formation energies, but not the levels.", "Only the nearest neighbours are listed, so longer bonds may be left out. HSE06 often makes so wide a gap too narrow, by a few tenths of an eV or, in the widest, by over 2 eV, so levels may lie further from one edge or both than is given, and one just inside the true gap may be missed. The edges' error also passes into the formation energies of charged states, and of those with a shallow or localised carrier."]}, "run_times": {"this_property": ["Our DFT code, r²SCAN single point (14 atoms, 75 k-points): 8 s on 4 vCPUs (AMD EPYC).", "Our DFT code, HSE06 single point with band energies (14 atoms, 36 k-points, bands at 5 k-points): 26 s on 16 vCPUs (AMD EPYC).", "Our DFT code, r²SCAN single point with band energies (14 atoms, 144 k-points, bands at 4 k-points): 12 s on 4 vCPUs (AMD EPYC).", "Our DFT code, r²SCAN DFPT Γ-point phonons, permittivity and Born charges with their ground state (14 atoms, 75 k-points, 75-point k-mesh for the density and further k-points of its own for the field's response): 12 s on 16 vCPUs (AMD EPYC).", "pydefect, finite-size charge corrections, 23 runs: 1 to 5 s each on 4 vCPUs, summing to 47 s.", "Its runs, timed or not, include those on the perfect crystal, and any on an element, but not those behind its hull of competing phases."]}}